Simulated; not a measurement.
{"formula": "Zn3In2S6", "space_group": "P3m1", "property": "the gap, split-off energies, and Rashba and valley splittings of an insulator", "method": {"name": "a study of the band edges with spin–orbit coupling, starting from the crystal as relaxed in r²SCAN+rVV10", "program": "dft", "settings": {"functional": "r2SCAN"}, "run_in": "r²SCAN with spin–orbit coupling", "as_run": ["The DFT code calculated the crystal again in r²SCAN with spin–orbit coupling, self-consistently and with no atom moved."], "in_general": "The DFT code finds the band edges self-consistently with spin–orbit coupling, on the ground state's structure. A Rashba or other linear coefficient is half the slope at which the spins' branches part, from where time reversal joins them. In r²SCAN, split-off energies lie typically 5% under the measurements in Carrier and Wei (arXiv:cond-mat/0403409). One giant Rashba splitting matches Sakano's photoemission (arXiv:1205.3005). The gaps are too narrow. The DFT code gives the levels and spins. Our own scripts take their differences and slopes, and take the crystal field out of a split-off energy by Hopfield's model."}, "notes": ["The DFT code calculated the crystal again in r²SCAN with spin–orbit coupling, self-consistently and with no atom moved."], "values": {"band_gap_with_spin–orbit_coupling_in_r²SCAN_in_eV": 0.32, "split-off_energy_of_the_valence_edge_in_r²SCAN_in_eV": null, "spin_splitting_at_the_valence_edge_in_r²SCAN_in_meV": 0, "linear_coefficient_of_the_valence_edge's_spin_splitting_in_r²SCAN_in_eV_Å": 0.0, "share_of_Rashba's_pattern_in_the_valence_edge's_spins_in_r²SCAN_in_%": 0, "share_of_the_valence_edge's_spins_on_one_axis_in_r²SCAN_in_%": null, "overall_share_of_the_valence_edge's_spins_on_one_axis_in_r²SCAN_in_%": null, "split-off_energy_of_the_conduction_edge_in_r²SCAN_in_eV": null, "spin_splitting_at_the_conduction_edge_in_r²SCAN_in_meV": 0, "linear_coefficient_of_the_conduction_edge's_spin_splitting_in_r²SCAN_in_eV_Å": 0.1, "share_of_Rashba's_pattern_in_the_conduction_edge's_spins_in_r²SCAN_in_%": 100, "share_of_the_conduction_edge's_spins_on_one_axis_in_r²SCAN_in_%": 50, "overall_share_of_the_conduction_edge's_spins_on_one_axis_in_r²SCAN_in_%": 50, "valley_splitting_of_the_valence_edge_in_r²SCAN_in_meV": 0}, "structure": {"cell": {"a": 3.859, "c": 18.157}, "sites": [["Zn", "1a", 0, 0, 0], ["Zn", "1a", 0, 0, 0.4221], ["Zn", "1b", "1/3", "2/3", 0.5892], ["In", "1b", "1/3", "2/3", 0.1845], ["In", "1c", "2/3", "1/3", 0.7957], ["S", "1a", 0, 0, 0.2401], ["S", "1a", 0, 0, 0.556], ["S", "1a", 0, 0, 0.8764], ["S", "1b", "1/3", "2/3", 0.0461], ["S", "1b", "1/3", "2/3", 0.3847], ["S", "1b", "1/3", "2/3", 0.7232]], "relaxed_in": "r²SCAN+rVV10", "starting_structure": "a calculated one from the Materials Project"}, "notes_on_the_results": {"notes": ["Band gap with the coupling: 0.32 eV, direct, at Γ, against 0.33 eV without it.", "Without the coupling, neither edge is a threefold level that lies clear of the other bands, so no split-off energy is given.", "Spins at the valence edge: the band's two branches lie within 1 meV of each other. Near Γ they have no splitting that is linear in k, or one with a coefficient under 0.05 eV Å.", "Spins at the conduction edge: the band's two branches lie within 1 meV of each other. Near Γ they part by 2αk, with a linear coefficient α of 0.10 eV Å across [0 0 1] and next to nothing along it. The spins circle round the point at right angles to k, in Rashba's pattern. Their component along any one axis makes up at most 50% of their squared length, with each direction of k weighted by its splitting squared. By the same measure, Rashba's pattern makes up 100%."]}, "run_times": {"this_calculation": ["r²SCAN single point, 2 runs (11 atoms): 10 s (36 k-points) and 13 s (200 k-points) on 4 vCPUs (Intel Xeon).", "r²SCAN single point with band energies (11 atoms, 144 k-points, bands at 79 k-points): 7 s on 16 vCPUs (AMD EPYC).", "r²SCAN single point with band energies (11 atoms, 144 k-points, bands at 12 k-points): 13 s on 4 vCPUs (Intel Xeon).", "r²SCAN+SOC single point with band energies (11 atoms, 98 k-points, with a search for the band edges over many further k-points): 19 s on 16 vCPUs (AMD EPYC).", "Together these used 9.3 vCPU-minutes."]}}